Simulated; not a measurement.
{"formula": "BaPdPt2Si2", "space_group": "P-3m1", "property": "plasma frequency and Fermi velocity", "method": {"name": "r²SCAN", "program": "The DFT code and BoltzTraP2 26.3.1", "known_error": "In our tests on 28 metals, its plasma frequencies missed the measured ones by 13% in the median and were mostly too high, most of all in the magnets Fe and FeSn, at 1.7 and 2.6 times the measured."}, "notes": ["BoltzTraP2 interpolated the bands from 214 irreducible k-points. The sums over the Fermi surface are at 300 K, without spin–orbit coupling. The plasma frequency is Drude's, unscreened. All electrons are taken to have one mean free path λ, which isn't calculated. Correlations that make electrons heavier are left out."], "values": {"plasma_frequency_eV": 5.63, "rms_fermi_velocity_1e5_m_per_s": 7.15, "resistivity_times_mean_free_path_1e-16_ohm_m2": 13.0, "lowest_plasma_frequency_eV": 1.62, "highest_plasma_frequency_eV": 6.8, "resistivity_times_mean_free_path_along_best_axis_1e-16_ohm_m2": 9.23, "resistivity_times_mean_free_path_along_worst_axis_1e-16_ohm_m2": 73.9}, "structure": {"cell": {"a": 4.211, "c": 7.69}, "sites": [["Ba", "1a", 0, 0, 0], ["Pd", "1b", 0, 0, 0.5], ["Pt", "2d", "1/3", "2/3", 0.3244], ["Si", "2d", "1/3", "2/3", 0.6606]], "relaxed_in": "r²SCAN", "starting_structure": "a calculated one from the Alexandria database"}, "ground_state": {"method": "r²SCAN", "program": "dft", "energy_above_hull_meV_per_atom": 71, "magnetic_order": "none"}, "notes_on_the_results": {"notes": ["The plasma frequency is 6.80 eV in the ab plane and 1.62 along c, with a root mean square of 5.63. On their own k-mesh, these sums have 0.47 states per eV and atom at the Fermi level.", "The resistivity times λ is 9.23 × 10⁻¹⁶ Ω m² in the ab plane and 73.9 along c, with a harmonic mean of 13.0."]}, "run_times": {"this_property": ["r²SCAN single point with band energies, 2 runs (6 atoms, 450 k-points): 12 s (bands at 214 k-points) and 17 s (bands at 84 k-points) on 4 vCPUs.", "r²SCAN single point with band energies (6 atoms, 450 k-points, bands at 320 k-points): 9 s on 16 vCPUs (AMD EPYC).", "BoltzTraP2, band interpolation and Boltzmann transport, 2 runs (6 atoms): 8 s (3 bands, 84 irreducible k-points) and 8 s (4 bands, 214 irreducible k-points) on 4 vCPUs (AMD EPYC).", "Together these used 5.4 vCPU-minutes."]}}